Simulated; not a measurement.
{"formula": "Ca3Ag2Ga9", "space_group": "Immm", "property": "orbital make-up of the electronic states", "method": {"name": "r²SCAN, with Löwdin's projections of the states", "program": "our DFT code", "known_error": "In our tests on 61 crystals, our DFT code and VASP agreed within 0.05 eV on a centre and 1 point on a share nine times in ten, but another choice of orbitals often changes a share by 10 to 60% of itself, and typically moves a centre by 0.1 eV, or by 0.3 for an early metal's d and 0.7 for a metal's p."}, "notes": ["Our DFT code projects the states on free atoms' orbitals, made orthogonal by Löwdin's method, and our own script averages over energy, so counts and shares are approximate.", "A shell's centre is the mean energy of the middle 80% of its filled states, over all its element's atoms, and its marks are the means around their 10% and 90% points. Its count includes its share of the bonds, so a formally empty shell has one too.", "Energies are from the Fermi level, and states are counted down to −12 eV, or −17 for Ga 4s and Ga 4p. A shell may have gaps between its marks, so its centre is a mean and needn't be a level. Weight in a distant band can pull a mark far out, and the centre too.", "Densities of states are of both spins, and are converged to about 5%, except beside narrow peaks and in dips. Those at the Fermi level are averaged over about 0.1 eV, so beside a steep edge they take in its tail.", "The rest of the states lies in shells that aren't named, such as most elements' outer s, or in no orbital, as between the atoms. Most metals' empty p shells aren't projected on, so their neighbours' counts and shares take in part of that weight.", "The empty d shell of Ca is projected on for the shares, and not for the counts.", "The d shell of Ca is wide enough to take in part of the neighbours' states, so its weight at the Fermi level can be too high."], "structure": {"cell": {"a": 4.345, "b": 9.617, "c": 12.891}, "sites": [["Ca", "2a", 0, 0, 0], ["Ca", "4i", 0, 0, 0.2999], ["Ag", "4h", 0, 0.1853, 0.5], ["Ga", "2d", 0.5, 0, 0.5], ["Ga", "8l", 0, 0.2789, 0.1452], ["Ga", "8l", 0, 0.3678, 0.3413]], "relaxed_in": "r²SCAN", "starting_structure": "a calculated one from the Alexandria database"}, "values": {"filled_shells": {"Ag 4d": {"electrons_per_atom": 9.7, "centre_eV": -5.58, "lower_mark_eV": -6.5, "upper_mark_eV": -4.4}, "Ga 4s": {"electrons_per_atom": 1.1, "centre_eV": -6.76, "lower_mark_eV": -9.8, "upper_mark_eV": -2.3}, "Ga 4p": {"electrons_per_atom": 2.4, "centre_eV": -3.32, "lower_mark_eV": -7.9, "upper_mark_eV": -0.8}}, "states_at_the_fermi_level_per_eV_per_atom": 0.17, "mean_states_per_eV_per_atom_in_ranges_from_the_fermi_level": {"−1.5 to 0 eV": 0.33, "−0.3 to 0 eV": 0.2, "0 to 0.3 eV": 0.21, "0 to 1.5 eV": 0.31}, "shares_at_the_fermi_level_percent": {"Ga 4p": 58, "Ca 3d": 21, "Ga 4s": 12, "Ag 4d": 3, "the rest": 6}, "states_at_the_fermi_level_per_eV_per_atom_of_its_element": {"Ca 3d": 0.17, "Ag 4d": 0.037, "Ga 4s": 0.031, "Ga 4p": 0.15}}, "ground_state": {"method": "r²SCAN", "program": "our DFT code", "energy_above_hull_meV_per_atom": 1, "magnetic_order": "none"}, "notes_on_the_results": {"notes": ["Within 1.5 eV of the Fermi level the density of states, per eV and atom and averaged over about 0.1 eV, is highest (0.48) at the lower end of that range. Within 1.5 eV of the Fermi level it is lowest (0.17) at the Fermi level."]}, "run_times": {"this_property": ["Our DFT code, r²SCAN single point with density of states, 2 runs (14 atoms, 9×9×9 k-mesh, 17×17×17 k-mesh for the density of states): 2.0 to 2.9 min each on 16 vCPUs (AMD EPYC).", "Of these, the runs added for the analysis of the shells (methods run: r²SCAN) used 31 vCPU-minutes.", "Of these, the runs added for the analysis of the Fermi level (methods run: r²SCAN) used 46 vCPU-minutes.", "A calculation may also rest on runs that weren't added for it."]}}